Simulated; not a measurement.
{"formula": "InAs", "crystal": "InAs", "space_group": "F-43m", "property": "how much a point defect lowers the lattice thermal conductivity", "of": {"defect": "O between the atoms", "charge": 0, "unpaired_electrons": 0, "masses_amu": {"O": 16.0}, "1e20_per_cm3_as_percent_of_the_atoms": 0.29}, "method": {"programs": "VASP 6.6.1, with our own scripts for the relaxations and force constants", "steps": ["The defect's spin and starting structure were taken from a separate search of ours in VASP, among several structures. By that search's energies in r²SCAN+rVV10, set against HSE06's band edges, this is its stable charge for Fermi levels from 0 to 0.43 eV above the valence-band top, in a gap of 0.43 eV.", "The aim was to relax it in r²SCAN in supercells of 64 and 216 sites, and in HSE06 and PBEsol in 64, and to take its force constants from moving the nearby atoms by ±0.02 Å, for its scattering of phonons. The runs have a cutoff of 420 eV and one k-point, away from Γ, but for r²SCAN's relaxation in the small supercell, which has 4 symmetric ones."], "sites_in_the_supercells": {"small": 64, "large": 216}}, "no_result": "Its force constants in r²SCAN, in the small supercell, leave one distortion unstable, but relaxing along that gained under 1 meV. So either its well is too flat for these force constants to resolve, or the single k-point has softened it, and no harmonic scattering rates can be given.", "structure": {"host": {"cell_in_Å": {"r²SCAN": {"a": 6.131}, "HSE06": {"a": 6.109}, "PBEsol": {"a": 6.123}}, "sites_in_r²SCAN": [["In", "4a", 0.0, 0.0, 0.0], ["As", "4c", 0.25, 0.25, 0.25]], "starting_structure": "a measured one from the Crystallography Open Database"}}, "run_times": ["r²SCAN relaxation in VASP, 3 runs (65 atoms): 807 to 1,611 s each on 32 vCPUs (AMD EPYC, Intel Xeon).", "r²SCAN relaxation in VASP, 2 runs (65 atoms): 107 to 116 s each on 16 vCPUs (AMD EPYC, Intel Xeon).", "r²SCAN force constants in VASP, 2 runs (65 atoms): 2,323 to 3,569 s each on 16 vCPUs (AMD EPYC, Intel Xeon).", "the change in the force constants, and the supercell's stability: 2 s on 4 vCPUs (AMD EPYC)."]}